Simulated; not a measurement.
{"formula": "CaY5As6", "space_group": "C2/m", "property": "orbital make-up of the electronic states", "method": {"name": "r²SCAN+rVV10, with Löwdin's projections of the states", "program": "our DFT code", "known_error": "In our tests on 61 crystals, our DFT code and VASP agreed within 0.05 eV on a centre and 1 point on a share nine times in ten, but another choice of orbitals often changes a share by 10 to 60% of itself, and typically moves a centre by 0.1 eV, or by 0.3 for an early metal's d and 0.7 for a metal's p."}, "notes": ["Our DFT code projects the states on free atoms' orbitals, made orthogonal by Löwdin's method, and our own script averages over energy, so counts and shares are approximate.", "A shell's centre is the mean energy of the middle 80% of its filled states, over all its element's atoms, and its marks are the means around their 10% and 90% points. Its count includes its share of the bonds, so a formally empty shell has one too.", "Energies are from the Fermi level, and states are counted down to −17 eV. A shell may have gaps between its marks, so its centre is a mean and needn't be a level. Weight in a distant band can pull a mark far out, and the centre too.", "Densities of states are of both spins, and are converged to about 5%, except beside narrow peaks and in dips. Those at the Fermi level are averaged over about 0.1 eV, so beside a steep edge they take in its tail.", "The rest of the states lies in shells that aren't named, such as most elements' outer s, or in no orbital, as between the atoms. Most metals' empty p shells aren't projected on, so their neighbours' counts and shares take in part of that weight.", "The empty d shell of Ca is projected on for the shares, and not for the counts.", "The d shells of Ca and Y are wide enough to take in part of the neighbours' states, so their weight in the filled states and at the Fermi level can be too high."], "values": {"filled_shells": {"Y 4d": {"electrons_per_atom": 1.9, "centre_eV": null, "lower_mark_eV": null, "upper_mark_eV": -0.7}, "As 4s": {"electrons_per_atom": 1.6, "centre_eV": -9.67, "lower_mark_eV": -10.1, "upper_mark_eV": -9.1}, "As 4p": {"electrons_per_atom": 4.1, "centre_eV": -1.55, "lower_mark_eV": -2.9, "upper_mark_eV": -0.5}}, "states_at_the_fermi_level_per_eV_per_atom": 0.22, "mean_states_per_eV_per_atom_in_ranges_from_the_fermi_level": {"−1.5 to 0 eV": 1.03, "−0.3 to 0 eV": 0.41, "0 to 0.3 eV": 0.16, "0 to 1.5 eV": 0.098}, "shares_at_the_fermi_level_percent": {"As 4p": 74, "Y 4d": 20, "Ca 3d": 4, "the rest": 2}, "states_at_the_fermi_level_per_eV_per_atom_of_its_element": {"Ca 3d": 0.1, "Y 4d": 0.11, "As 4s": 0.002, "As 4p": 0.33}}, "structure": {"cell": {"a": 7.141, "b": 12.364, "c": 7.129, "beta": 109.49}, "sites": [["Ca", "2a", 0, 0, 0], ["Y", "2d", 0, 0.5, 0.5], ["Y", "4g", 0, 0.3329, 0], ["Y", "4h", 0, 0.1653, 0.5], ["As", "4i", 0.2544, 0, 0.7474], ["As", "8j", 0.2463, 0.3307, 0.7474]], "relaxed_in": "r²SCAN+rVV10", "starting_structure": "a calculated one from the Alexandria database"}, "ground_state": {"method": "r²SCAN+rVV10", "program": "our DFT code", "energy_above_hull_meV_per_atom": 33, "magnetic_order": "none"}, "notes_on_the_results": {"notes": ["Part of Y 4d lies far down, among the s bands, which pull its lower mark down to −8.5 eV, and can pull its centre too, which comes out at −2.19 eV, so neither is given as a value.", "Within 1.5 eV of the Fermi level the density of states, per eV and atom and averaged over about 0.1 eV, is highest (1.85) at −1.35 eV. It stays above half of that from −1.78 to −0.73 eV, which reaches beyond those 1.5 eV. Within 1.5 eV of the Fermi level it is lowest (0.047) at +0.70 eV."]}, "run_times": {"this_property": ["Our DFT code, r²SCAN+rVV10 single point with density of states, 2 runs (12 atoms, 6×6×6 k-mesh, 1,210-point k-mesh for the density of states): 53 to 57 s each on 16 vCPUs (AMD EPYC).", "Of these, the runs added for the analysis of the shells (methods run: r²SCAN+rVV10) used 15 vCPU-minutes.", "Of these, the runs added for the analysis of the Fermi level (methods run: r²SCAN+rVV10) used 14 vCPU-minutes.", "A calculation may also rest on runs that weren't added for it."]}}